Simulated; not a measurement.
{"formula": "Rb3Mn2Br2Cl5", "space_group": "I4/mmm", "property": "lattice thermal conductivity", "of": {"temperature_K": 300}, "method": {"name": "the phonons' Boltzmann equation with three-phonon, four-phonon and isotope scattering but none by spins, and wave-like tunnelling between branches, on forces from r²SCAN+U+rVV10", "program": "The DFT code, phono3py 4.13 and FourPhonon 1.3, with our own scripts for the force constants", "known_error": "In our test of r²SCAN near 300 K on 7 crystals with such strongly damped phonons, it was typically a factor of 1.4 from the measured value, and mostly too low. None of those was a metal or a magnet, or held hydrogen."}, "notes": ["The crystal is taken as perfectly ordered, and any mixing of its elements on one kind of site, as in a solid solution, would usually lower the conductivity, and greatly if their masses differ widely.", "The conductivity is a mean over directions, for the perfect lattice as it is at 0 K, whether or not that survives to this temperature.", "The force constants were fitted to the forces in 40 randomly displaced supercells, with Born charges found by perturbation theory with PBEsol+U, on the crystal as relaxed in that, with a U of 3.9 eV on Mn.", "The strongest bonds set the cubic forces' share, which says little of a loosely held atom.", "The carriers' medians are weighted by the heat that each mode carries, and that of the free path needn't be the product of the other two. These medians follow whichever modes still carry the heat, so more scattering can raise them.", "Branches are counted from the lowest at each wavevector.", "The phonons' mesh has 726 wavevectors, and a listed mode's share of the heat is that of all its equivalent wavevectors together. The modes nearest Γ also stand for the longer waves that the mesh misses, so their shares, and those of the lowest frequencies, depend on the mesh. The four-phonon rates are sampled at random, so the lifetime and share of a mode that is scattered mostly that way can be far off.", "Tunnelling between branches is in the conductivity, and is left out of the shares of the heat and of the medians.", "An element's sites are numbered in the order in which the structure lists them.", "The heat capacity and the diffusivity too are the vibrations' alone.", "Wavevectors q are in the reciprocal axes of the conventional cell.", "The remaining notes are on the crystal's structure and ground state.", "In our tests on five chlorides and bromides, the gap in r²SCAN with a U was up to 1.5 eV too narrow.", "r²SCAN+U+rVV10 can choose the wrong magnetic order, or give one to a crystal that really has none."], "caution": "Some of these results are doubtful; see the notes after them.", "structure": {"cell": {"a": 5.044, "c": 26.771}, "sites": [["Rb", "2a", 0, 0, 0], ["Rb", "4e", 0, 0, 0.1779], ["Mn", "4e", 0, 0, 0.4046], ["Br", "4e", 0, 0, 0.3052], ["Cl", "2b", 0, 0, 0.5], ["Cl", "8g", 0, 0.5, 0.0921]], "relaxed_in": "r²SCAN+U+rVV10 (U = 1.7 eV on Mn)", "starting_structure": "a calculated one from the Alexandria database"}, "values": {"conductivity_W_per_m_K": 0.91, "conductivity_by_axis_W_per_m_K": {"a": 1.1, "b": 1.1, "c": 0.55}, "isotopically_pure_conductivity_W_per_m_K": 0.91, "conductivity_in_100_nm_grains_W_per_m_K": 0.81, "conductivity_by_axis_within_one_100_nm_grain_W_per_m_K": {"a": 1.0, "b": 1.0, "c": 0.42}, "frequency_below_which_heat_is_carried_in_100_nm_grains_cm-1": {"50%": 48, "90%": 181}, "percent_of_heat_by_the_lowest_three_branches_in_100_nm_grains": 45, "lattice_thermal_diffusivity_mm2_per_s": 0.65, "isochoric_heat_capacity_MJ_per_m3_K": 1.41, "heat_carriers": {"median_free_path_nm": 5.3, "median_speed_km_per_s": 1.8, "median_lifetime_ps": 3.4, "percent_of_heat_capacity_that_carries_half_the_heat": 2.0}, "frequency_below_which_heat_is_carried_cm-1": {"50%": 41, "90%": 174}, "percent_of_heat_by_frequency_cm-1": {"0 to 25": 32, "25 to 50": 26, "50 to 75": 8, "75 to 100": 6, "100 to 125": 3, "125 to 150": 7, "150 to 175": 9, "175 to 200": 3, "200 to 225": 3, "over 225": 3}, "percent_of_heat_by_branch": {"1": 19, "2": 18, "3": 15, "4": 5, "5": 4, "6": 1, "7 to 36": 38}, "modes_that_carry_the_most_heat": [{"branch": 3, "at": "q = (1/11, 0, 1/3)", "equivalent_wavevectors": 8, "frequency_cm-1": 25, "speed_km_per_s": 3.2, "lifetime_ps": 12, "percent_of_heat": 3.8}, {"branch": 3, "at": "q = (1/11, 0, 0)", "equivalent_wavevectors": 4, "frequency_cm-1": 23, "speed_km_per_s": 3.5, "lifetime_ps": 14, "percent_of_heat": 3.4}, {"branch": 2, "at": "q = (0, 0, 1/3)", "equivalent_wavevectors": 2, "frequency_cm-1": 6, "speed_km_per_s": 1.3, "lifetime_ps": 240, "percent_of_heat": 2.6}, {"branch": 1, "at": "q = (0, 0, 1/3)", "equivalent_wavevectors": 2, "frequency_cm-1": 6, "speed_km_per_s": 1.3, "lifetime_ps": 240, "percent_of_heat": 2.6}, {"branch": 1, "at": "q = (1/11, 0, 0)", "equivalent_wavevectors": 4, "frequency_cm-1": 9, "speed_km_per_s": 1.7, "lifetime_ps": 37, "percent_of_heat": 2.4}, {"branch": 3, "at": "q = (1/11, 1/11, 1/3)", "equivalent_wavevectors": 8, "frequency_cm-1": 32, "speed_km_per_s": 3.1, "lifetime_ps": 7.2, "percent_of_heat": 1.9}, {"branch": 2, "at": "q = (1/11, 0, 1/3)", "equivalent_wavevectors": 8, "frequency_cm-1": 15, "speed_km_per_s": 2.3, "lifetime_ps": 11, "percent_of_heat": 1.9}, {"branch": 1, "at": "q = (1/11, 0, 1/3)", "equivalent_wavevectors": 8, "frequency_cm-1": 14, "speed_km_per_s": 2.0, "lifetime_ps": 12, "percent_of_heat": 1.6}], "heat_capacity_weighted_anharmonic_linewidth_percent_of_frequency": 7.9, "cubic_forces_at_classical_thermal_displacements_percent_of_harmonic": 25, "four_phonon_percent_of_heat_carrying_phonons_scattering": 18, "tunnelling_percent_of_conductivity": 25}, "ground_state": {"method": "r²SCAN+U+rVV10", "program": "dft", "energy_above_hull_meV_per_atom": 0, "magnetic_order": "antiferromagnetic"}, "notes_on_the_results": {"notes": ["The forces are those of the antiferromagnetic state that was calculated, at 0 K. Its spins then have less symmetry than the crystal, so the fit averages the force constants over their domains, and misses the harmonic forces by 0.7%. Heat that the spins carry is left out, and so is their scattering of phonons. That scattering would lower the lattice's part, above all where the spins are disordered. In our test at 300 K, MnF₂, MnO and MnTe, and NiO and Fe₂O₃ with a U, came out at 0.7 to 1.4 times their measured conductivities, but Cr₂O₃ at 3.4 times.", "The conductivity would be 20% higher without four-phonon scattering, and unchanged in the relaxation-time approximation.", "Our own correction for the longest sound waves, which phono3py's mesh samples poorly, gives 7% of the conductivity.", "The grains' walls are taken to scatter every phonon. The conductivity in grains includes 0.23 W/(m K) of tunnelling, which was calculated again with the walls' scattering added to the modes' widths. The values by axis within one grain include tunnelling.", "Tunnelling isn't calculated again for the mean values without four-phonon scattering and with one isotope of each element, but is held at 0.23 W/(m K).", "By the fitted force constants, the lowest optical mode at Γ is 32 cm⁻¹, moving the atoms mostly perpendicular to c, with 42% of its kinetic energy on Rb (42% on Rb2), 33% on Br, 14% on Cl (14% on Cl2) and 10% on Mn; and the lowest mode of the waves that double the cell, at the zone-boundary point q = (0, 0, 1), is 13 cm⁻¹, moving the atoms mostly perpendicular to c, with 36% of its kinetic energy on Rb (23% on Rb2 and 14% on Rb1), 26% on Cl (21% on Cl2), 22% on Br and 16% on Mn. Under 40 cm⁻¹ the fit can be off by tens of cm⁻¹, and can hide a weak instability. A mode can be low because its atoms are heavy, so these shares needn't show which atom is held most loosely.", "At 300 K its phonons are strongly damped. Heat then also shifts their frequencies, which is left out, and can change the value by a third or more.", "A separate calculation of its harmonic spectrum, by frozen waves, found no imaginary mode at its own wavevectors."]}, "run_times": {"this_property": ["Drawing of randomly displaced supercells: 1 s on 4 vCPUs (AMD EPYC).", "r²SCAN+U+rVV10 single point, 44 runs (spin-polarised): from 15 s (72 atoms, 2 k-points) to 6.8 min (120 atoms, 6 k-points) on 16 vCPUs, summing to 33 min.", "PBEsol+U single point (24 atoms, 24 k-points, spin-polarised): 58 s on 4 vCPUs (Intel Xeon).", "PBEsol+U single point (24 atoms, 64 k-points, spin-polarised): 48 s on 16 vCPUs (Intel Xeon).", "PBEsol+U relaxation (24 atoms, 24 k-points, spin-polarised, 4 steps): 18 s on 16 vCPUs (Intel Xeon).", "PBEsol+U single point with band energies, 2 runs (24 atoms, 64 k-points, spin-polarised): 31 s (bands at 11 k-points) and 41 s (bands at 34 k-points) on 16 vCPUs (Intel Xeon).", "PBEsol+U DFPT permittivity and Born charges with their ground state (24 atoms, 24 k-points, further k-points of its own for the field's response, spin-polarised): 47 s on 16 vCPUs (Intel Xeon).", "phono3py and FourPhonon, phonon Boltzmann transport with three-phonon scattering and randomly sampled four-phonon processes, after a fit of force constants to given forces (12 atoms, 726 three-phonon q-points): 3.5 min on 16 vCPUs (Intel Xeon).", "Together these used 11 vCPU-hours."]}}